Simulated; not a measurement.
{"formula": "Zr2Au2In", "space_group": "P4/mbm", "property": "electron–phonon coupling and superconductivity", "method": {"name": "An attempt at harmonic phonons and their coupling to the electrons by linear response in PBEsol, with spin–orbit coupling", "program": "dft", "known_error": "In our tests on 11 heavy superconductors it gave 0.4 to 3.4 times the measured transition temperatures, and typically 0.8 times."}, "notes": ["The second relaxation has no spin–orbit coupling.", "It's in PBEsol since we don't run r²SCAN's linear response with spin–orbit coupling.", "The remaining notes are on the crystal's structure and ground state.", "A real form can lie above another if it is made at high pressure or temperature. DFT can also misrank two forms, as r²SCAN puts rutile above anatase, and hcp Co above bcc."], "values": {"electron_phonon_coupling_lambda": null, "superconducting_temperature_K": null}, "structure": {"cell": {"a": 7.482, "c": 3.681}, "sites": [["Zr", "4g", 0.1715, 0.6715, 0], ["Au", "4h", 0.3704, 0.8704, 0.5], ["In", "2b", 0, 0, 0.5]], "relaxed_in": "r²SCAN", "starting_structure": "a calculated one from the Materials Project"}, "ground_state": {"method": "r²SCAN", "program": "dft", "energy_above_hull_meV_per_atom": 45, "magnetic_order": "none"}, "notes_on_the_results": {"notes": ["No value is given. In PBEsol it has an imaginary harmonic phonon, of 8.2i meV at q = (0, 0, 0.5) in the reciprocal axes of the cell that is given. The crystal may distort, or be held by its atoms' own motion, or the functional may be wrong. In that phonon, Au has 56% of the atoms' mean square displacement and Zr 44%. That displacement is 56% along c and 44% in the plane of a and b. Of the mean square motion between Au and its nearest neighbours (Zr, In and Au), nearly all is across the bonds. For the linear response, the crystal was first relaxed again in PBEsol, where its volume is 2.4% smaller.", "The remaining notes are on the crystal's structure and ground state.", "The crystal lies 45 meV per atom above another structure of this formula, one from the Materials Project in space group P4_2/mnm."]}, "run_times": {"this_property": ["PBEsol single point, 2 runs (10 atoms): 7 s (54 k-points) and 15 s (448 k-points) on 4 vCPUs (AMD EPYC).", "PBEsol relaxation (10 atoms, 180 k-points, 6 steps): 15 s on 4 vCPUs (AMD EPYC).", "PBEsol+SOC DFPT electron–phonon coupling with its ground state, Boltzmann resistivity and Eliashberg equations, stopped early after an imaginary phonon (10 atoms, 216 k-points, 8-point q-mesh): 9.9 min on 60 vCPUs (Intel Xeon).", "Together these used 9.9 vCPU-hours."]}}